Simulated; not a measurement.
{"formula": "Zr2MoPd", "space_group": "P4/mmm", "property": "orbital make-up of the electronic states", "method": {"name": "r²SCAN, with Löwdin's projections of the states", "program": "our DFT code", "known_error": "In our tests on 61 crystals, our DFT code and VASP agreed within 0.05 eV on a centre and 1 point on a share nine times in ten, but another choice of orbitals often changes a share by 10 to 60% of itself, and typically moves a centre by 0.1 eV, or by 0.3 for an early metal's d and 0.7 for a metal's p."}, "notes": ["Our DFT code projects the states on free atoms' orbitals, made orthogonal by Löwdin's method, and our own script averages over energy, so counts and shares are approximate.", "A shell's centre is the mean energy of the middle 80% of its filled states, over all its element's atoms, and its marks are the means around their 10% and 90% points. Its count includes its share of the bonds, so a formally empty shell has one too.", "Energies are from the Fermi level, and states are counted down to −12 eV, or −17 for Zr 4d and Mo 4d. A shell may have gaps between its marks, so its centre is a mean and needn't be a level. Weight in a distant band can pull a mark far out, and the centre too.", "Densities of states are of both spins, and are converged to about 5%, except beside narrow peaks and in dips. Those at the Fermi level are averaged over about 0.1 eV, so beside a steep edge they take in its tail.", "The rest of the states lies in shells that aren't named, such as most elements' outer s, or in no orbital, as between the atoms. Most metals' empty p shells aren't projected on, so their neighbours' counts and shares take in part of that weight."], "values": {"filled_shells": {"Zr 4d": {"electrons_per_atom": 2.9, "centre_eV": -2.02, "lower_mark_eV": -4.3, "upper_mark_eV": -0.4}, "Mo 4d": {"electrons_per_atom": 5.5, "centre_eV": -1.41, "lower_mark_eV": -3.3, "upper_mark_eV": -0.4}, "Pd 4d": {"electrons_per_atom": 9.1, "centre_eV": -3.95, "lower_mark_eV": -4.6, "upper_mark_eV": -2.5}}, "states_at_the_fermi_level_per_eV_per_atom": 0.82, "mean_states_per_eV_per_atom_in_ranges_from_the_fermi_level": {"−1.5 to 0 eV": 1.11, "−0.3 to 0 eV": 0.82, "0 to 0.3 eV": 0.74, "0 to 1.5 eV": 0.73}, "shares_at_the_fermi_level_percent": {"Zr 4d": 44, "Mo 4d": 29, "Pd 4d": 11, "the rest": 15}, "states_at_the_fermi_level_per_eV_per_atom_of_its_element": {"Zr 4d": 0.72, "Mo 4d": 0.94, "Pd 4d": 0.37}}, "structure": {"cell": {"a": 4.67, "c": 3.375}, "sites": [["Zr", "2e", 0, 0.5, 0.5], ["Mo", "1a", 0, 0, 0], ["Pd", "1c", 0.5, 0.5, 0]], "relaxed_in": "r²SCAN", "starting_structure": "a calculated one from the Alexandria database"}, "ground_state": {"method": "r²SCAN", "program": "our DFT code", "energy_above_hull_meV_per_atom": 66, "magnetic_order": "none"}, "notes_on_the_results": {"notes": ["Within 1.5 eV of the Fermi level the density of states, per eV and atom and averaged over about 0.1 eV, is highest (1.67) at −0.60 eV. It stays above half of that from −2.23 to −0.28 eV, which reaches beyond those 1.5 eV. Within 1.5 eV of the Fermi level it is lowest (0.62) at +0.50 eV.", "The remaining notes are on the crystal's structure and ground state.", "The crystal lies 66 meV per atom above another structure of this formula, one from OQMD in space group P4/mmm too but with its atoms arranged differently."]}, "run_times": {"this_property": ["Our DFT code, r²SCAN single point with density of states (4 atoms, 704 k-points, 3,724-point k-mesh for the density of states): 34 s on 4 vCPUs (Intel Xeon)."]}}